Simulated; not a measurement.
{"material": "amorphous Dy₀.₉Zr₀.₁O₁.₅₅ on InSb", "family": "amorphous insulators on silicon, germanium and other cubic channels", "design": {"channel": "InSb", "host": "Dy", "guest": "Zr", "share": 0.1, "nitrogen": 0}, "what": "one periodic stack of amorphous Dy₀.₉Zr₀.₁O₁.₅₅ and InSb(001), with two interfaces", "formula": "Dy60In48Zr7O116Sb40", "method": "A stack is periodic, with two abrupt interfaces on InSb(001), and has no native oxide, interlayer, hydrogen or fixed charge. Both of the channel's faces end in In. The insulator has just enough extra anions to take the electrons of the faces' cut bonds. The insulator was melted and quenched between the faces by the learned potential PET-MAD, with every mass set to 25 u, under restraints that keep the channel whole, its back bonds free of anions, the anions apart and the film unpolarised. Then r²SCAN relaxed it for up to about eight steps at one k-point, with the channel's inner planes held, and lined up the two sides by the potentials at their atoms. The insulator's edges are medians over 6 cells of the glass alone, which PET-MAD quenched and r²SCAN relaxed. They are from PBE0 with 1/ε∞ of exact exchange, in one snapshot of PET-MAD's zero-point and 300 K vibrations. The channel's edges are HSE06's at r²SCAN's lattice, with the valence edge raised as spin–orbit coupling raises r²SCAN's. The code is our DFT code, but for the channel's lattice and spin–orbit shift and the glass's ε∞, which are VASP's.", "check_against_measurements": {"summary": "This method failed its check, against internal photoemission from one group on 12 channels and photoemission from seven groups on silicon. Between channels, a change in the insulator's conduction edge over the channel's valence edge was 0.68 eV off (root mean square), where 0.5 was allowed and predicting no change gives 0.70. A change of insulator was 0.69 eV off for electrons, against 0.64, and 0.87 for holes, against 0.92. Without silica, both were about twice as far off as predicting no change. Against internal photoemission, the conduction edges of insulators other than silica lay 0.5 eV too low on silicon, on average, and 0.5 eV too high on germanium. Barriers for holes were 0.7 eV too high on average, and Al₂O₃'s and HfO₂'s on silicon 0.9 to 2.3 eV too high. Nine of the alloy channels weren't compared, SiGe among them. The channel's gap, which the barrier for electrons subtracts, is unchecked, as are the density, the permittivity and the bonds.", "properties": {}}, "known_limit": "Where our DFT code holds a lanthanide's 4f shell in the core, it uses pslibrary's PAW files with an added f projector. That projector was set by agreement with VASP, so a repeat in VASP isn't wholly independent.", "caveats": ["The potential feels no long-range field, and it sets where the ions near the interface end up, and so the interface's dipole. Melting eight pairs again in r²SCAN moved their mean barriers by up to 0.7 eV, and the standard errors leave that out.", "A stack has a gap if r²SCAN gives it over 0.3 eV at its one k-point. The others are averaged in, and the mean is unsound if they are the majority.", "The learned potential treated Dy as Y. DFT has Dy with its 4f shell in the core, so the edges leave out any 4f levels.", "By our own rule, a cell is partly crystallised if its cations' strongest Bragg peak is over half a perfect crystal's. Glassy ones have 0.15 to 0.4 of it, and some lie between.", "The hybrid's gaps of these glasses can miss those of real films by about 2 eV either way. Silica's is 9.9 eV against a measured 8.9 (Afanas'ev and Stesmans, 2000)."], "caution": "Some of these results are doubtful; see the notes after them.", "this_stack": {"electron_barrier_ev": 3.155, "hole_barrier_ev": 2.168, "r2scan_gap_at_one_k_point_ev": 0.83}, "mean_of_all_stacks": {"electron_barrier_ev": 2.886, "hole_barrier_ev": 2.437, "percent_with_a_gap": 100.0}, "partly_crystallised": false, "strongest_bragg_peak_of_the_cations": 0.257, "mean_atom_of_the_channel_faces": {"bonds_to_insulator_anions": 2.25, "bonds_to_insulator_cations": 0.125, "bonds_along_the_face": 0.0, "share_with_under_four_bonds": 0.062}, "largest_force_left_ev_angstrom": 0.024, "quench_ps": 13.8, "structure_from_learned_potential": {"lattice_angstrom": [[13.113, 0.0, 0.0], [0.0, 13.113, 0.0], [0.0, 0.0, 34.767]], "sites_fractional": [["In", 0.0089, 0.9796, 0.4673], ["In", 0.288, 0.2484, 0.4737], ["In", 0.0768, 0.5504, 0.4757], ["In", 0.2683, 0.7809, 0.4715], ["In", 0.4695, 0.029, 0.4841], ["In", 0.7112, 0.2103, 0.4578], ["In", 0.474, 0.482, 0.4604], ["In", 0.7324, 0.7759, 0.4804], ["Sb", 0.1461, 0.3823, 0.4289], ["Sb", 0.3738, 0.1173, 0.419], ["Sb", 0.128, 0.8645, 0.4178], ["Sb", 0.3734, 0.6388, 0.4233], ["Sb", 0.63, 0.3795, 0.4156], ["Sb", 0.8827, 0.1178, 0.4263], ["Sb", 0.6092, 0.8916, 0.431], ["Sb", 0.8856, 0.6357, 0.4375], ["In", 0.0122, 0.2636, 0.3798], ["In", 0.2479, 0.9993, 0.374], ["In", 0.9902, 0.7386, 0.3765], ["In", 0.252, 0.5028, 0.3764], ["In", 0.4966, 0.247, 0.3748], ["In", 0.7454, 0.9924, 0.379], ["In", 0.5104, 0.7587, 0.3782], ["In", 0.7682, 0.517, 0.3779], ["Sb", 0.125, 0.125, 0.33], ["Sb", 0.375, 0.375, 0.33], ["Sb", 0.125, 0.625, 0.33], ["Sb", 0.375, 0.875, 0.33], ["Sb", 0.625, 0.125, 0.33], ["Sb", 0.875, 0.375, 0.33], ["Sb", 0.625, 0.625, 0.33], ["Sb", 0.875, 0.875, 0.33], ["In", 0.0, 0.0, 0.2829], ["In", 0.25, 0.25, 0.2829], ["In", 0.0, 0.5, 0.2829], ["In", 0.25, 0.75, 0.2829], ["In", 0.5, 0.0, 0.2829], ["In", 0.75, 0.25, 0.2829], ["In", 0.5, 0.5, 0.2829], ["In", 0.75, 0.75, 0.2829], ["Sb", 0.125, 0.375, 0.2357], ["Sb", 0.375, 0.125, 0.2357], ["Sb", 0.125, 0.875, 0.2357], ["Sb", 0.375, 0.625, 0.2357], ["Sb", 0.625, 0.375, 0.2357], ["Sb", 0.875, 0.125, 0.2357], ["Sb", 0.625, 0.875, 0.2357], ["Sb", 0.875, 0.625, 0.2357], ["In", 0.0, 0.25, 0.1886], ["In", 0.25, 0.0, 0.1886], ["In", 0.0, 0.75, 0.1886], ["In", 0.25, 0.5, 0.1886], ["In", 0.5, 0.25, 0.1886], ["In", 0.75, 0.0, 0.1886], ["In", 0.5, 0.75, 0.1886], ["In", 0.75, 0.5, 0.1886], ["Sb", 0.125, 0.125, 0.1414], ["Sb", 0.375, 0.375, 0.1414], ["Sb", 0.125, 0.625, 0.1414], ["Sb", 0.375, 0.875, 0.1414], ["Sb", 0.625, 0.125, 0.1414], ["Sb", 0.875, 0.375, 0.1414], ["Sb", 0.625, 0.625, 0.1414], ["Sb", 0.875, 0.875, 0.1414], ["In", 0.9887, 0.0091, 0.0912], ["In", 0.2477, 0.2498, 0.096], ["In", 0.9955, 0.5019, 0.0953], ["In", 0.2524, 0.749, 0.0931], ["In", 0.5016, 0.9985, 0.0938], ["In", 0.7554, 0.2457, 0.0938], ["In", 0.4976, 0.5067, 0.0941], ["In", 0.7417, 0.7589, 0.0929], ["Sb", 0.115, 0.3685, 0.0504], ["Sb", 0.3573, 0.1149, 0.0497], ["Sb", 0.1097, 0.865, 0.0468], ["Sb", 0.384, 0.6327, 0.0433], ["Sb", 0.6322, 0.3807, 0.05], ["Sb", 0.8671, 0.1368, 0.0358], ["Sb", 0.6466, 0.9069, 0.0449], ["Sb", 0.8647, 0.6171, 0.0471], ["In", 0.9825, 0.2893, 0.993], ["In", 0.2523, 0.9626, 0.0018], ["In", 0.0295, 0.6942, 0.0054], ["In", 0.2474, 0.4842, 0.0072], ["In", 0.4855, 0.258, 0.0154], ["In", 0.7045, 0.0926, 0.9815], ["In", 0.4963, 0.8019, 0.0056], ["In", 0.7676, 0.4765, 0.9957], ["Dy", 0.5928, 0.2434, 0.9147], ["O", 0.213, 0.8537, 0.8182], ["Dy", 0.9305, 0.8123, 0.7484], ["Dy", 0.4217, 0.2278, 0.6854], ["O", 0.3576, 0.1818, 0.6279], ["O", 0.826, 0.783, 0.7001], ["Dy", 0.4429, 0.7346, 0.9041], ["O", 0.7523, 0.1948, 0.9355], ["O", 0.1687, 0.6733, 0.5029], ["Dy", 0.1675, 0.0397, 0.803], ["O", 0.3199, 0.8091, 0.727], ["Dy", 0.7967, 0.817, 0.841], ["O", 0.6281, 0.1241, 0.8709], ["O", 0.3611, 0.5054, 0.5718], ["O", 0.3035, 0.9897, 0.7705], ["O", 0.0534, 0.3027, 0.7616], ["Dy", 0.6963, 0.1779, 0.7317], ["O", 0.6366, 0.6611, 0.5891], ["O", 0.8401, 0.605, 0.6114], ["O", 0.6363, 0.8319, 0.8718], ["O", 0.3389, 0.9072, 0.4966], ["Dy", 0.3762, 0.3581, 0.5995], ["O", 0.5807, 0.1507, 0.4813], ["Dy", 0.5005, 0.5089, 0.9645], ["O", 0.8331, 0.8744, 0.9006], ["Dy", 0.4971, 0.378, 0.7711], ["O", 0.4909, 0.506, 0.8096], ["Dy", 0.7831, 0.4144, 0.7342], ["O", 0.0935, 0.5599, 0.8945], ["O", 0.8095, 0.1749, 0.7832], ["Dy", 0.8482, 0.6007, 0.7979], ["O", 0.0479, 0.8894, 0.6017], ["Dy", 0.2207, 0.9335, 0.6157], ["O", 0.5621, 0.7663, 0.9513], ["Dy", 0.6776, 0.2357, 0.8246], ["Dy", 0.8399, 0.6172, 0.6771], ["O", 0.3144, 0.3902, 0.8765], ["O", 0.4064, 0.3901, 0.658], ["Dy", 0.1882, 0.1941, 0.6388], ["O", 0.2436, 0.2005, 0.8051], ["O", 0.4201, 0.0633, 0.7065], ["Dy", 0.9814, 0.8831, 0.924], ["Dy", 0.0951, 0.3116, 0.5529], ["Zr", 0.8786, 0.0355, 0.7938], ["O", 0.3252, 0.9936, 0.5729], ["O", 0.3742, 0.143, 0.5159], ["Zr", 0.6917, 0.8195, 0.9241], ["Dy", 0.0172, 0.061, 0.7017], ["O", 0.744, 0.8614, 0.5314], ["O", 0.9805, 0.7294, 0.9506], ["O", 0.5683, 0.4667, 0.6091], ["Dy", 0.0912, 0.5584, 0.648], ["O", 0.8749, 0.3876, 0.9697], ["O", 0.2449, 0.798, 0.5704], ["O", 0.6927, 0.9739, 0.9409], ["Dy", 0.9637, 0.5445, 0.5686], ["O", 0.96, 0.886, 0.8053], ["O", 0.9387, 0.7023, 0.5449], ["O", 0.3984, 0.9158, 0.9859], ["O", 0.4294, 0.9297, 0.8967], ["O", 0.0076, 0.4324, 0.6137], ["Dy", 0.5333, 0.2891, 0.5132], ["Dy", 0.6696, 0.7298, 0.7323], ["O", 0.3929, 0.3853, 0.9949], ["O", 0.7221, 0.6422, 0.513], ["O", 0.1417, 0.0873, 0.5865], ["O", 0.7846, 0.7649, 0.7809], ["O", 0.921, 0.6969, 0.8495], ["O", 0.0541, 0.8897, 0.7127], ["O", 0.8776, 0.9894, 0.7383], ["Dy", 0.9458, 0.272, 0.8099], ["Dy", 0.9802, 0.0684, 0.602], ["O", 0.7139, 0.3012, 0.5088], ["Dy", 0.8121, 0.252, 0.5586], ["Dy", 0.2166, 0.0555, 0.5306], ["O", 0.8437, 0.4839, 0.8939], ["O", 0.7749, 0.5848, 0.7393], ["Dy", 0.2683, 0.968, 0.7106], ["O", 0.2198, 0.2397, 0.8991], ["Zr", 0.337, 0.2141, 0.8542], ["O", 0.6462, 0.3727, 0.8728], ["Dy", 0.4714, 0.4366, 0.865], ["O", 0.7357, 0.8438, 0.616], ["O", 0.162, 0.6208, 0.9906], ["O", 0.5462, 0.5881, 0.8856], ["O", 0.5243, 0.9835, 0.5382], ["O", 0.3808, 0.2678, 0.7458], ["O", 0.009, 0.1826, 0.6503], ["O", 0.2387, 0.0299, 0.9472], ["Dy", 0.1342, 0.3906, 0.8939], ["O", 0.2116, 0.3171, 0.5954], ["O", 0.7799, 0.9862, 0.8343], ["Dy", 0.0753, 0.79, 0.5523], ["Dy", 0.3363, 0.3258, 0.9364], ["Dy", 0.0664, 0.7708, 0.827], ["O", 0.9917, 0.4744, 0.6952], ["O", 0.11, 0.6251, 0.5885], ["Dy", 0.5518, 0.6532, 0.8209], ["Dy", 0.784, 0.727, 0.5686], ["O", 0.5926, 0.1501, 0.7793], ["O", 0.5028, 0.9465, 0.7937], ["Dy", 0.5411, 0.9824, 0.8511], ["O", 0.7856, 0.4584, 0.67], ["Dy", 0.4165, 0.039, 0.9414], ["O", 0.0049, 0.1081, 0.8076], ["Dy", 0.4409, 0.1113, 0.5783], ["Dy", 0.3056, 0.4453, 0.705], ["O", 0.4992, 0.267, 0.5709], ["Dy", 0.8777, 0.3199, 0.9061], ["O", 0.4137, 0.6919, 0.5391], ["Dy", 0.9374, 0.6201, 0.9039], ["O", 0.5665, 0.0685, 0.617], ["Dy", 0.2609, 0.6302, 0.5574], ["O", 0.3542, 0.9033, 0.6558], ["Dy", 0.7769, 0.9229, 0.6724], ["O", 0.5677, 0.4705, 0.5124], ["Dy", 0.2537, 0.8949, 0.8774], ["Zr", 0.6983, 0.5414, 0.8919], ["O", 0.2152, 0.4405, 0.9492], ["O", 0.8229, 0.2695, 0.7043], ["O", 0.9931, 0.6875, 0.665], ["Dy", 0.5136, 0.571, 0.5611], ["Dy", 0.7969, 0.0651, 0.8934], ["O", 0.0809, 0.9462, 0.5173], ["O", 0.2334, 0.28, 0.6923], ["O", 0.9613, 0.0472, 0.9172], ["O", 0.1685, 0.2094, 0.5104], ["Dy", 0.1158, 0.1196, 0.9136], ["Dy", 0.0479, 0.4734, 0.7532], ["O", 0.281, 0.7608, 0.912], ["Dy", 0.7335, 0.4728, 0.6103], ["Dy", 0.3863, 0.8321, 0.7849], ["Dy", 0.9195, 0.337, 0.6582], ["O", 0.7148, 0.6093, 0.8373], ["O", 0.4266, 0.7525, 0.8413], ["O", 0.0882, 0.8417, 0.883], ["Dy", 0.5274, 0.5183, 0.6679], ["Dy", 0.6778, 0.1806, 0.6389], ["O", 0.385, 0.5932, 0.9374], ["O", 0.0545, 0.4602, 0.5246], ["O", 0.3995, 0.3578, 0.4845], ["O", 0.4185, 0.1884, 0.9103], ["Dy", 0.3197, 0.7324, 0.6743], ["O", 0.191, 0.0496, 0.8647], ["O", 0.4627, 0.6656, 0.6469], ["O", 0.4587, 0.2931, 0.8296], ["O", 0.6128, 0.8478, 0.6839], ["O", 0.6968, 0.0637, 0.6827], ["O", 0.2076, 0.4233, 0.7538], ["O", 0.0039, 0.3423, 0.8612], ["O", 0.7813, 0.3057, 0.6156], ["O", 0.76, 0.679, 0.9134], ["O", 0.6624, 0.3439, 0.7667], ["Zr", 0.0327, 0.8329, 0.6589], ["O", 0.0011, 0.6614, 0.774], ["Dy", 0.4352, 0.0966, 0.7749], ["O", 0.4925, 0.3806, 0.9273], ["O", 0.828, 0.2164, 0.8588], ["O", 0.1769, 0.7986, 0.6536], ["Dy", 0.2176, 0.6188, 0.9316], ["O", 0.1484, 0.1086, 0.7394], ["O", 0.1613, 0.0301, 0.6642], ["Dy", 0.7326, 0.4805, 0.5016], ["O", 0.5869, 0.2461, 0.6854], ["O", 0.5533, 0.1536, 0.9723], ["O", 0.9661, 0.2099, 0.5624], ["O", 0.6659, 0.5102, 0.9519], ["Dy", 0.5061, 0.9694, 0.6642], ["Zr", 0.1998, 0.2594, 0.7515], ["O", 0.7719, 0.0988, 0.5852], ["O", 0.4081, 0.0884, 0.8388], ["O", 0.8142, 0.4472, 0.5528], ["Zr", 0.5965, 0.7479, 0.6349], ["Dy", 0.4092, 0.8533, 0.5545], ["O", 0.4602, 0.4849, 0.7235], ["O", 0.0304, 0.2701, 0.9362], ["O", 0.5355, 0.7284, 0.7662], ["O", 0.6591, 0.6386, 0.6737], ["O", 0.2391, 0.5754, 0.6756], ["O", 0.9315, 0.9715, 0.6545], ["Dy", 0.6645, 0.9616, 0.5739], ["O", 0.5254, 0.8623, 0.605], ["O", 0.8971, 0.4377, 0.7826]]}, "structure_after_r2scan": {"lattice_angstrom": [[13.113, 0.0, 0.0], [0.0, 13.113, 0.0], [0.0, 0.0, 34.767]], "sites_fractional": [["In", 0.0121, 0.98, 0.4676], ["In", 0.2817, 0.2486, 0.4753], ["In", 0.0702, 0.55, 0.4771], ["In", 0.2706, 0.7746, 0.4742], ["In", 0.4648, 0.0261, 0.4858], ["In", 0.7082, 0.2078, 0.4593], ["In", 0.4745, 0.4765, 0.4611], ["In", 0.7265, 0.7677, 0.4818], ["Sb", 0.1429, 0.3842, 0.4295], ["Sb", 0.3697, 0.117, 0.4205], ["Sb", 0.1315, 0.8616, 0.4192], ["Sb", 0.3754, 0.6354, 0.4244], ["Sb", 0.629, 0.3765, 0.4156], ["Sb", 0.8807, 0.1163, 0.4266], ["Sb", 0.6076, 0.8881, 0.4319], ["Sb", 0.8837, 0.6377, 0.4368], ["In", 0.0104, 0.2625, 0.3804], ["In", 0.2467, 0.9983, 0.3744], ["In", 0.9913, 0.7404, 0.3769], ["In", 0.2517, 0.5028, 0.377], ["In", 0.4934, 0.2441, 0.3752], ["In", 0.7438, 0.9899, 0.3795], ["In", 0.5097, 0.7575, 0.3783], ["In", 0.7673, 0.5155, 0.3786], ["Sb", 0.125, 0.125, 0.33], ["Sb", 0.375, 0.375, 0.33], ["Sb", 0.125, 0.625, 0.33], ["Sb", 0.375, 0.875, 0.33], ["Sb", 0.625, 0.125, 0.33], ["Sb", 0.875, 0.375, 0.33], ["Sb", 0.625, 0.625, 0.33], ["Sb", 0.875, 0.875, 0.33], ["In", 0.0, 0.0, 0.2829], ["In", 0.25, 0.25, 0.2829], ["In", 0.0, 0.5, 0.2829], ["In", 0.25, 0.75, 0.2829], ["In", 0.5, 0.0, 0.2829], ["In", 0.75, 0.25, 0.2829], ["In", 0.5, 0.5, 0.2829], ["In", 0.75, 0.75, 0.2829], ["Sb", 0.125, 0.375, 0.2357], ["Sb", 0.375, 0.125, 0.2357], ["Sb", 0.125, 0.875, 0.2357], ["Sb", 0.375, 0.625, 0.2357], ["Sb", 0.625, 0.375, 0.2357], ["Sb", 0.875, 0.125, 0.2357], ["Sb", 0.625, 0.875, 0.2357], ["Sb", 0.875, 0.625, 0.2357], ["In", 0.0, 0.25, 0.1886], ["In", 0.25, 0.0, 0.1886], ["In", 0.0, 0.75, 0.1886], ["In", 0.25, 0.5, 0.1886], ["In", 0.5, 0.25, 0.1886], ["In", 0.75, 0.0, 0.1886], ["In", 0.5, 0.75, 0.1886], ["In", 0.75, 0.5, 0.1886], ["Sb", 0.125, 0.125, 0.1414], ["Sb", 0.375, 0.375, 0.1414], ["Sb", 0.125, 0.625, 0.1414], ["Sb", 0.375, 0.875, 0.1414], ["Sb", 0.625, 0.125, 0.1414], ["Sb", 0.875, 0.375, 0.1414], ["Sb", 0.625, 0.625, 0.1414], ["Sb", 0.875, 0.875, 0.1414], ["In", 0.99, 0.0071, 0.0911], ["In", 0.2448, 0.2524, 0.0963], ["In", 0.9945, 0.5024, 0.0947], ["In", 0.2526, 0.7484, 0.0932], ["In", 0.5032, 0.9979, 0.0943], ["In", 0.7577, 0.2435, 0.0934], ["In", 0.498, 0.5067, 0.0936], ["In", 0.744, 0.7572, 0.0924], ["Sb", 0.1155, 0.37, 0.0496], ["Sb", 0.3611, 0.1193, 0.0519], ["Sb", 0.1122, 0.8652, 0.047], ["Sb", 0.3835, 0.6334, 0.0432], ["Sb", 0.6319, 0.3774, 0.0505], ["Sb", 0.8678, 0.1308, 0.036], ["Sb", 0.6467, 0.9065, 0.0447], ["Sb", 0.8638, 0.616, 0.0456], ["In", 0.9824, 0.2846, 0.9932], ["In", 0.2565, 0.9719, 0.0054], ["In", 0.03, 0.6961, 0.005], ["In", 0.2503, 0.4843, 0.0059], ["In", 0.4859, 0.2583, 0.0138], ["In", 0.7001, 0.0849, 0.9808], ["In", 0.4948, 0.8015, 0.0052], ["In", 0.7659, 0.4705, 0.9955], ["Dy", 0.5903, 0.2383, 0.9146], ["O", 0.2094, 0.841, 0.8164], ["Dy", 0.9247, 0.8035, 0.7473], ["Dy", 0.4169, 0.2245, 0.6872], ["O", 0.354, 0.176, 0.6298], ["O", 0.8153, 0.7766, 0.701], ["Dy", 0.4374, 0.7321, 0.9057], ["O", 0.7488, 0.1879, 0.936], ["O", 0.1648, 0.6708, 0.5042], ["Dy", 0.1641, 0.0384, 0.8039], ["O", 0.3125, 0.8047, 0.7278], ["Dy", 0.7941, 0.812, 0.8397], ["O", 0.6242, 0.1194, 0.8714], ["O", 0.357, 0.504, 0.5741], ["O", 0.2991, 0.9833, 0.7722], ["O", 0.0506, 0.298, 0.7625], ["Dy", 0.6917, 0.1715, 0.7324], ["O", 0.6303, 0.6577, 0.59], ["O", 0.835, 0.5998, 0.6124], ["O", 0.6324, 0.8234, 0.8706], ["O", 0.3391, 0.9034, 0.4978], ["Dy", 0.3731, 0.3554, 0.6007], ["O", 0.578, 0.1459, 0.4819], ["Dy", 0.4996, 0.5093, 0.9615], ["O", 0.8317, 0.8696, 0.8992], ["Dy", 0.494, 0.3765, 0.7716], ["O", 0.4911, 0.5055, 0.8103], ["Dy", 0.7781, 0.4072, 0.7342], ["O", 0.0884, 0.5525, 0.8943], ["O", 0.805, 0.1694, 0.7838], ["Dy", 0.8415, 0.5935, 0.7976], ["O", 0.0452, 0.8883, 0.602], ["Dy", 0.2173, 0.9303, 0.6167], ["O", 0.5601, 0.7621, 0.9517], ["Dy", 0.6737, 0.2283, 0.8243], ["Dy", 0.8335, 0.6119, 0.6778], ["O", 0.3141, 0.3857, 0.877], ["O", 0.4023, 0.3857, 0.6592], ["Dy", 0.1854, 0.1909, 0.6405], ["O", 0.24, 0.1949, 0.8066], ["O", 0.4142, 0.0591, 0.7078], ["Dy", 0.9806, 0.878, 0.9211], ["Dy", 0.089, 0.3127, 0.5562], ["Zr", 0.873, 0.0281, 0.793], ["O", 0.321, 0.9908, 0.5736], ["O", 0.373, 0.1439, 0.5174], ["Zr", 0.69, 0.8109, 0.9227], ["Dy", 0.0134, 0.0571, 0.7027], ["O", 0.7347, 0.8553, 0.5322], ["O", 0.9817, 0.727, 0.9501], ["O", 0.5622, 0.4635, 0.6099], ["Dy", 0.0841, 0.5588, 0.6487], ["O", 0.8717, 0.3788, 0.9706], ["O", 0.242, 0.7943, 0.5716], ["O", 0.6925, 0.9666, 0.9403], ["Dy", 0.9575, 0.5423, 0.5693], ["O", 0.9502, 0.877, 0.8047], ["O", 0.9331, 0.7008, 0.5461], ["O", 0.3975, 0.9167, 0.987], ["O", 0.4255, 0.9247, 0.8967], ["O", 0.0054, 0.4295, 0.6134], ["Dy", 0.5259, 0.2822, 0.5141], ["Dy", 0.6634, 0.7231, 0.7327], ["O", 0.3945, 0.3865, 0.9941], ["O", 0.716, 0.6348, 0.5146], ["O", 0.14, 0.085, 0.5883], ["O", 0.7787, 0.7556, 0.7804], ["O", 0.9157, 0.6893, 0.848], ["O", 0.0481, 0.8859, 0.7133], ["O", 0.8695, 0.9824, 0.7375], ["Dy", 0.9407, 0.2651, 0.8096], ["Dy", 0.9787, 0.0654, 0.6038], ["O", 0.7082, 0.2958, 0.5105], ["Dy", 0.807, 0.2449, 0.5603], ["Dy", 0.2122, 0.0567, 0.5327], ["O", 0.8437, 0.4785, 0.8958], ["O", 0.7676, 0.5776, 0.7394], ["Dy", 0.2644, 0.9644, 0.7118], ["O", 0.2181, 0.2343, 0.8974], ["Zr", 0.338, 0.2145, 0.8542], ["O", 0.6467, 0.3734, 0.8744], ["Dy", 0.4704, 0.4344, 0.8653], ["O", 0.7306, 0.8396, 0.6169], ["O", 0.1607, 0.6196, 0.9909], ["O", 0.5431, 0.5823, 0.8892], ["O", 0.52, 0.981, 0.54], ["O", 0.377, 0.2638, 0.7478], ["O", 0.0063, 0.1784, 0.652], ["O", 0.24, 0.0424, 0.9516], ["Dy", 0.1295, 0.3846, 0.8944], ["O", 0.2091, 0.3134, 0.5975], ["O", 0.7749, 0.9816, 0.8339], ["Dy", 0.0716, 0.7872, 0.5533], ["Dy", 0.3337, 0.3228, 0.9361], ["Dy", 0.0607, 0.7614, 0.8242], ["O", 0.9856, 0.4703, 0.695], ["O", 0.1029, 0.6254, 0.5892], ["Dy", 0.5487, 0.6539, 0.8231], ["Dy", 0.7775, 0.7229, 0.5698], ["O", 0.5905, 0.1393, 0.7806], ["O", 0.4955, 0.94, 0.7948], ["Dy", 0.5378, 0.978, 0.8513], ["O", 0.78, 0.4522, 0.6704], ["Dy", 0.4117, 0.0364, 0.9405], ["O", 0.9999, 0.1011, 0.8057], ["Dy", 0.4374, 0.108, 0.58], ["Dy", 0.2997, 0.4433, 0.7052], ["O", 0.4956, 0.2637, 0.5724], ["Dy", 0.8756, 0.3136, 0.9062], ["O", 0.4072, 0.6886, 0.5383], ["Dy", 0.9339, 0.618, 0.9032], ["O", 0.5631, 0.0644, 0.6181], ["Dy", 0.2552, 0.6274, 0.5586], ["O", 0.3488, 0.8998, 0.6571], ["Dy", 0.773, 0.9188, 0.6737], ["O", 0.5629, 0.4642, 0.5141], ["Dy", 0.2502, 0.881, 0.8745], ["Zr", 0.6967, 0.5303, 0.8916], ["O", 0.211, 0.436, 0.9493], ["O", 0.8188, 0.2626, 0.7041], ["O", 0.9862, 0.6868, 0.667], ["Dy", 0.5085, 0.5679, 0.5616], ["Dy", 0.7946, 0.0591, 0.8932], ["O", 0.0805, 0.9454, 0.5185], ["O", 0.2314, 0.2773, 0.6936], ["O", 0.96, 0.0428, 0.9169], ["O", 0.1655, 0.2117, 0.5135], ["Dy", 0.1161, 0.1151, 0.9152], ["Dy", 0.0422, 0.468, 0.7531], ["O", 0.2769, 0.7611, 0.9154], ["Dy", 0.728, 0.4674, 0.6111], ["Dy", 0.379, 0.8253, 0.7853], ["Dy", 0.915, 0.3328, 0.6582], ["O", 0.7101, 0.6014, 0.8383], ["O", 0.4171, 0.747, 0.8432], ["O", 0.0853, 0.8238, 0.8809], ["Dy", 0.5215, 0.5164, 0.6683], ["Dy", 0.6735, 0.1758, 0.6404], ["O", 0.3763, 0.5897, 0.9373], ["O", 0.0515, 0.4591, 0.5257], ["O", 0.395, 0.3568, 0.4855], ["O", 0.4175, 0.1865, 0.9101], ["Dy", 0.3138, 0.7294, 0.6749], ["O", 0.1791, 0.0328, 0.8669], ["O", 0.4578, 0.6632, 0.6481], ["O", 0.4628, 0.2913, 0.8303], ["O", 0.6073, 0.8432, 0.6848], ["O", 0.6895, 0.0581, 0.6838], ["O", 0.2032, 0.4197, 0.7546], ["O", 0.9998, 0.3325, 0.8617], ["O", 0.7778, 0.3012, 0.6167], ["O", 0.7597, 0.6742, 0.9137], ["O", 0.6573, 0.3363, 0.7669], ["Zr", 0.0293, 0.8312, 0.6593], ["O", 0.9939, 0.6534, 0.7728], ["Dy", 0.4316, 0.0896, 0.7755], ["O", 0.4904, 0.3764, 0.9272], ["O", 0.8232, 0.2102, 0.8594], ["O", 0.1723, 0.7928, 0.6533], ["Dy", 0.2099, 0.6171, 0.9312], ["O", 0.1477, 0.1043, 0.74], ["O", 0.1542, 0.0244, 0.6652], ["Dy", 0.7268, 0.4727, 0.5032], ["O", 0.582, 0.2405, 0.6871], ["O", 0.5494, 0.15, 0.972], ["O", 0.9622, 0.2075, 0.565], ["O", 0.666, 0.5049, 0.952], ["Dy", 0.502, 0.9656, 0.6652], ["Zr", 0.1977, 0.256, 0.7524], ["O", 0.7662, 0.0945, 0.5867], ["O", 0.4049, 0.0856, 0.8395], ["O", 0.8099, 0.4422, 0.5539], ["Zr", 0.5917, 0.7447, 0.636], ["Dy", 0.4056, 0.8503, 0.556], ["O", 0.4537, 0.4815, 0.7242], ["O", 0.0303, 0.2678, 0.9364], ["O", 0.5299, 0.7246, 0.7682], ["O", 0.6539, 0.6335, 0.674], ["O", 0.2322, 0.5727, 0.676], ["O", 0.9273, 0.9677, 0.6554], ["Dy", 0.6596, 0.9574, 0.5754], ["O", 0.5204, 0.8602, 0.6065], ["O", 0.8919, 0.4305, 0.782]]}, "definitions": "The barrier for holes is the channel's valence edge less the insulator's, and that for electrons is the insulator's conduction edge less the channel's. By our own rule, the glass's valence edge passes over one filled level for every 20 anions, which in oxides usually puts it 0.2 to 0.7 eV under the highest, and with nitrogen can put it further. Its conduction edge passes over up to as many empty levels that are spread over fewer than ten atoms.", "notes_on_the_results": {"caveats": ["The channel has next to no gap in this calculation, and any that the real one has would lower the barrier for electrons."]}, "run_times": ["r²SCAN and HSE06 on the channel's crystal in our DFT code (8 atoms): 59 s on 16 vCPUs (AMD EPYC).", "melt, quench and vibrations of the glass with PET-MAD, 6 runs (97 atoms): 783 to 2,592 s each on 4 vCPUs (AMD EPYC, Intel Xeon).", "r²SCAN relaxation of the glass in our DFT code, 6 runs (97 atoms): 137 to 662 s each on 16 vCPUs (AMD EPYC, Intel Xeon).", "levels of the glass in our DFT code, once with HSE06 and twice with dielectric-dependent PBE0, 6 runs (97 atoms): 318 to 1,573 s each on 16 vCPUs (Intel Xeon).", "melt and quench of the insulator on the channel with PET-MAD, 10 runs (271 atoms): 553 to 1,499 s each on 16 vCPUs (AMD EPYC, Intel Xeon).", "r²SCAN relaxation of the stack in our DFT code, 10 runs (271 atoms): 380 to 994 s each on 16 vCPUs (Intel Xeon)."]}